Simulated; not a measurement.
{"formula": "Fe3O4", "space_group": "Fd-3m", "property": "relaxed structure and ground state", "method": {"name": "PBEsol", "program": "dft", "in_general": "The crystal is relaxed with density functional theory in a plane-wave PAW code, using PBEsol, a GGA functional, with spin. DFT starts from a learned potential's guess (PET-MAD or PET-OMat) where that lies near the starting structure, and from the starting structure too where the guess goes far. A few collinear magnetic orders are tried wherever a moment survives, and the relaxation keeps the starting symmetry unless such an order lowers it. All this is at 0 K, for perfectly ordered crystals, without zero-point energy, spin–orbit coupling, a Hubbard U or long-range dispersion forces.", "caveats": ["The ground state's runs didn't search the filling of the open d or f shell, so a state of lower energy, perhaps with a gap, may have been missed."]}, "caution": "Some of these results are doubtful; see the notes after them.", "structure": {"origin_choice": 2, "cell": {"a": 8.258}, "sites": [["Fe", "8a", 0.125, 0.125, 0.125], ["Fe", "16d", 0.5, 0.5, 0.5], ["O", "32e", 0.2545, 0.2545, 0.2545]], "relaxed_in": "PBEsol", "starting_structure": "a measured one from the Crystallography Open Database", "before_relaxation": {"space_group": "Fd-3m", "origin_choice": 2, "cell": {"a": 8.395}, "sites": [["Fe", "8a", 0.125, 0.125, 0.125], ["Fe", "16d", 0.5, 0.5, 0.5], ["O", "32e", 0.2546, 0.2546, 0.2546]]}}, "values": {"volume_Å3_per_atom": 10.06, "density_g_per_cm3": 5.46, "formation_energy_eV_per_atom": -1.272, "band_gap_eV": 0.0, "magnetic_order": "ferrimagnetic", "net_spin_moment_μB_per_formula_unit": 4.0, "largest_atomic_spin_moment_μB": 3.31}, "measured": ["Measured at 293 K: a = 8.395 Å (Gatta et al., Physics and Chemistry of Minerals, 2007; COD 9010939). The relaxed volume is 4.8% smaller. In the measured cell, the relaxed fractional coordinates put every atom within 0.01 Å of its measured place."], "notes_on_the_results": {"notes": ["Relaxed Fe₃O₄: space group Fd-3m, 14 atoms in the primitive cell, 10.06 Å³ per atom, 5.46 g/cm³", "Neighbours: Fe1 has 4 O at 1.85 Å [FeO₄ tetrahedron]. Fe2 has 6 O at 2.03 Å [FeO₆ octahedron]. O has 4 Fe (1 at 1.85 and 3 at 2.03 Å). The shortest Fe–Fe distance is 2.92 Å.", "Formation energy: −1.272 eV per atom, from hcp Fe (space group P6_3/mmc, antiferromagnetic in PBEsol, unlike the real metal; PBEsol puts this form 37 meV per atom lower than bcc Fe) and O₂ molecules.", "Magnetism: ferrimagnetic, with a net moment of 4.00 μB per formula unit (μ₀M = 0.662 T). Spins are parallel out to 2.92 Å, and opposed in all of the Fe1–Fe2 pairs at 3.42 Å and in none of the Fe1–Fe1 pairs at 3.58 Å. The moments within atomic spheres, whose radii are about 0.4 of each atom's shortest bond and so grow with it, are Fe1 −3.04, Fe2 3.31, O 0.08 μB.", "This is the lowest state found from 31 collinear starts. On one structure close to the final one, rougher runs with fewer k-points give the states these energies in meV per Fe, by the share of pairs that are opposed: this order (none of Fe2–Fe2 at 2.92 Å, all of Fe1–Fe2 at 3.42 Å and none of Fe1–Fe1 at 3.58 Å), −470; 2/3 of Fe2–Fe2 at 2.92 Å, half of Fe1–Fe2 at 3.42 Å and all of Fe1–Fe1 at 3.58 Å, −223; none of Fe2–Fe2 at 2.92 Å, half of Fe1–Fe2 at 3.42 Å and all of Fe1–Fe1 at 3.58 Å, −222; parallel, 0. With each relaxed and with the full k-points, this state lies 187 meV per Fe below parallel spins. The list leaves out further states, from −216 up.", "The Fe ions lie on a symmetry axis with their d level partly filled. Uniform strains that split it led to no clearly lower state, but no run started from a Jahn–Teller distortion that alternates from ion to ion. So PBEsol could have missed a gap that needs such a distortion, or an order of the orbitals or charges.", "Band gap (PBEsol): none, so it is a metal. The density of states at the Fermi level, averaged over about 0.1 eV, is 0.40 per eV per atom. Its spin polarisation is 99%, in favour of the minority spin. It is a half-metal: the majority spin has a gap of 0.54 eV, with the Fermi level 0.11 eV above the gap's lower edge."]}, "run_times": {"this_calculation": ["PBEsol single point, 35 runs: from 2 s (14 atoms, 5×5×5 k-mesh, light settings) to 2.1 min (28 atoms, 108 k-points, spin-polarised, light settings) on 4 vCPUs, summing to 17 min.", "PBEsol single point, 3 runs (spin-polarised, light settings): from 22 s (14 atoms, 5×5×5 k-mesh) to 24 s (28 atoms, 64 k-points) on 16 vCPUs, summing to 70 s.", "PBEsol relaxation, 5 runs (14 atoms, spin-polarised): from 20 s (7×7×7 k-mesh, 6 steps) to 78 s (7×7×7 k-mesh, 11 steps) on 16 vCPUs, summing to 4.2 min.", "PBEsol single point with band energies (14 atoms, 9×9×9 k-mesh, bands at 68 k-points, spin-polarised): 13 s on 16 vCPUs (Intel Xeon).", "PBEsol single point with band energies (14 atoms, 9×9×9 k-mesh, bands at 2 k-points, spin-polarised): 37 s on 4 vCPUs (AMD EPYC).", "Together these used 2.7 vCPU-hours."]}}